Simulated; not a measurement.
{"formula": "OsSe2", "space_group": "Pa-3", "property": "relaxed structure and ground state", "method": {"name": "PBE", "program": "dft", "in_general": "The crystal is relaxed with density functional theory in a plane-wave PAW code, using PBE, a GGA functional, with spin. DFT starts from a learned potential's guess (PET-MAD or PET-OMat) where that lies near the starting structure, and from the starting structure too where the guess goes far. A few collinear magnetic orders are tried wherever a moment survives, and the relaxation keeps the starting symmetry unless such an order lowers it. All this is at 0 K, for perfectly ordered crystals, without zero-point energy, spin–orbit coupling, a Hubbard U or long-range dispersion forces."}, "values": {"volume_Å3_per_atom": 18.08, "density_g_per_cm3": 10.66, "formation_energy_eV_per_atom": -0.17, "band_gap_eV": 0.0, "magnetic_order": "none"}, "structure": {"cell": {"a": 6.009}, "sites": [["Os", "4a", 0, 0, 0], ["Se", "8c", 0.3775, 0.3775, 0.3775]], "relaxed_in": "PBE", "starting_structure": "a measured one from the Crystallography Open Database", "before_relaxation": {"space_group": "Pa-3", "cell": {"a": 5.946}, "sites": [["Os", "4a", 0, 0, 0], ["Se", "8c", 0.382, 0.382, 0.382]]}}, "measured": ["Measured at an unlisted temperature: a = 5.946 Å (Stassen and Heyding, Canadian Journal of Chemistry, 1968; COD 9012407). The relaxed volume is 3.2% larger. In the measured cell, the relaxed fractional coordinates put every atom within 0.05 Å of its measured place. One Se atom's nearest Se in the measured crystal lies at 2.43 Å, and in the relaxed one those two lie 2.55 Å apart. Either the calculation or the measurement may be at fault, since published coordinates are often much less sure than the cell."], "notes_on_the_results": {"notes": ["Relaxed OsSe₂: space group Pa-3, 12 atoms in the primitive cell, 18.08 Å³ per atom, 10.66 g/cm³", "Neighbours: Os has 6 Se at 2.50 Å [OsSe₆ octahedron, angles 85 to 95°]. Se has 3 Os at 2.50 Å and 1 Se at 2.55 Å.", "Formation energy: −0.170 eV per atom, from hcp Os (space group P6_3/mmc) and trigonal Se (space group P3_121).", "Magnetism: no moments. No lower state came from starting with parallel spins.", "Band gap (PBE): none, as the valence and conduction bands overlap, by at least 0.21 eV. The density of states at the Fermi level, averaged over about 0.1 eV, is 0.05 per eV per atom."]}, "run_times": {"this_calculation": ["PBE single point, 5 runs (12 atoms): from 5 s (250 k-points, light settings) to 12 s (250 k-points, spin-polarised, light settings) on 4 vCPUs (AMD EPYC), summing to 45 s.", "PBE relaxation (12 atoms, 250 k-points, 5 steps): 15 s on 4 vCPUs (AMD EPYC).", "PBE single point with band energies, 2 runs (12 atoms, 250 k-points): 7 s (bands at 9 k-points) and 17 s (bands at 69 k-points) on 4 vCPUs (AMD EPYC).", "PBE single point with band energies (12 atoms, 250 k-points, bands at 196 k-points): 7 s on 16 vCPUs (AMD EPYC).", "Together these used 7.5 vCPU-minutes."]}}